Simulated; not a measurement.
{"formula": "As2OS2", "space_group": "P1", "property": "effective masses", "method": {"name": "r²SCAN+rVV10 without spin–orbit coupling or phonons, as the bare bands' conductivity masses, averaged over each edge's carriers at 300 K", "program": "The DFT code and BoltzTraP2 26.3.1", "known_error": "In our tests against HSE06 with spin–orbit coupling, r²SCAN's mean masses were 8% off for the electrons of 12 semiconductors and 13% off for the holes of nine, which were mostly too light."}, "notes": ["A carrier's mass is the harmonic mean over directions.", "The distance to the next band is the least at one k-point, among the states within 0.1 eV of the edge.", "Coordinates of k are in the reciprocal axes of the conventional cell.", "The remaining notes are on the crystal's structure and ground state.", "The gap in r²SCAN+rVV10 is typically 20 to 30% too narrow, by our tests."], "caution": "The crystal's structure or ground state is in some doubt; see the notes after the results.", "structure": {"cell": {"a": 4.366, "b": 5.495, "c": 9.51, "alpha": 64.83, "beta": 88.56, "gamma": 90.78}, "sites": [["As", "1a", 0, 0, 0], ["As", "1a", 0.0965, 0.1688, 0.4786], ["As", "1a", 0.6151, 0.3401, 0.215], ["As", "1a", 0.7988, 0.5123, 0.6938], ["O", "1a", 0.2179, 0.308, 0.2747], ["O", "1a", 0.7067, 0.206, 0.4188], ["S", "1a", 0.109, 0.4476, 0.9024], ["S", "1a", 0.168, 0.5624, 0.5065], ["S", "1a", 0.6249, 0.9457, 0.1869], ["S", "1a", 0.6912, 0.063, 0.7906]], "relaxed_in": "r²SCAN+rVV10", "starting_structure": "a calculated one from the Alexandria database"}, "values": {"electron_mass_mₑ": 0.34, "electron_masses_by_direction_mₑ": {"at 3° from b": 0.13, "at 13° from the normal to the ab plane": 1.2, "at 13° from a": 2.3}, "electron_mass_within_layers_mₑ": 0.87, "electron_density_of_states_mass_mₑ": 0.69, "effective_density_of_conduction_states_at_300_K_per_cm3": 1.4e+19, "conduction_bottom_at": "zone-boundary point k = (0, 0.5, 0.5)", "distance_to_the_next_conduction_band_eV": 0.64, "hole_mass_mₑ": 0.58, "hole_masses_by_direction_mₑ": {"at 10° from b": 0.25, "at 31° from the normal to the bc plane": 1.4, "at 5° from [1−11]": 2.4}, "hole_mass_within_layers_mₑ": 0.86, "hole_density_of_states_mass_mₑ": 0.89, "effective_density_of_valence_states_at_300_K_per_cm3": 2.1e+19, "valence_top_at": "zone-boundary point k = (0, 0.5, 0)", "distance_to_the_next_valence_band_eV": 0.45}, "ground_state": {"method": "r²SCAN+rVV10", "program": "dft", "energy_above_hull_meV_per_atom": 52, "magnetic_order": "none"}, "notes_on_the_results": {"notes": ["The remaining notes are on the crystal's structure and ground state.", "The crystal's relaxation moved far from the starting structure."]}, "run_times": {"this_property": ["r²SCAN+rVV10 single point with band energies, 5 runs (10 atoms, 48 k-points): from 11 s (bands at 141 k-points) to 17 s (bands at 264 k-points) on 16 vCPUs (AMD EPYC), summing to 68 s.", "BoltzTraP2, band interpolation and Boltzmann transport (10 atoms, 3 bands, 643 irreducible k-points): 10 s on 4 vCPUs (AMD EPYC).", "Together these used 19 vCPU-minutes."]}}